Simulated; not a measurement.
{"formula": "RhP3O9", "space_group": "Cc", "property": "refractive index and optical absorption", "method": {"name": "r²SCAN by independent particles, moved to HSE06's gap, without excitons, local fields, phonons or spin–orbit coupling", "program": "dft", "known_error": "In our tests on 54 crystals with direct gaps over 1.2 eV, it missed the refractive index measured below the gap by 3% on average, while Abbe numbers were about a quarter too high, and absorption near the edge was often only half the measured."}, "notes": ["If this gap lies between the filled and the empty d levels of Rh, excitations within that shell can absorb light far below it.", "The onsets share the error of HSE06's gap. In our tests on 13 compounds of Ru, Rh or Os without moments, to which it gave under 2.3 eV, HSE06's gap was always wider than the measured one, by 0.35 eV on average.", "Coordinates of k are in the reciprocal axes of the conventional cell.", "The remaining notes are on the crystal's structure and ground state.", "A real form can lie above another if it is made at high pressure or temperature. DFT can also misrank two forms, as r²SCAN puts rutile above anatase, and hcp Co above bcc.", "In our tests on compounds of Rh, Ir, Pd, Pt or Au with oxygen or a halogen, the gap in r²SCAN was typically 30 to 50% narrower than HSE06's, which may itself be too wide."], "caution": "The crystal's structure or ground state is in some doubt; see the notes after the results.", "values": {"refractive_index_at_long_wavelengths": 1.75, "electronic_permittivity": 3.07, "refractive_index_at_589_nm": 1.78, "refractive_index_at_589_nm_by_polarisation": {"at 49° from a": 1.76, "along b": 1.76, "at 12° from c": 1.82}, "birefringence_at_long_wavelengths": 0.051, "birefringence_at_589_nm": 0.061, "abbe_number": 37, "onset_of_direct_absorption_at_1_per_μm_eV": 4.17, "onset_above_band_gap_eV": 0.08, "onset_of_direct_absorption_at_10_per_μm_eV": 4.44, "direct_absorption_at_589_nm_per_μm": 0, "efficiency_of_an_ideal_solar_cell_0.5_μm_thick_by_direct_absorption_percent": 0.0}, "structure": {"cell": {"a": 13.063, "b": 19.136, "c": 9.342, "beta": 127.12}, "sites": [["Rh", "4a", 0, 0.08, 0], ["Rh", "4a", 0.0024, 0.4115, 0.0044], ["Rh", "4a", 0.479, 0.2559, 0.9684], ["P", "4a", 0.1233, 0.1961, 0.3012], ["P", "4a", 0.1265, 0.1358, 0.807], ["P", "4a", 0.1443, 0.4746, 0.8383], ["P", "4a", 0.2239, 0.3541, 0.7118], ["P", "4a", 0.2501, 0.314, 0.2545], ["P", "4a", 0.266, 0.0184, 0.7743], ["P", "4a", 0.3484, 0.1379, 0.6565], ["P", "4a", 0.3523, 0.1966, 0.1569], ["P", "4a", 0.3681, 0.4679, 0.685], ["O", "4a", 0.0058, 0.2081, 0.2904], ["O", "4a", 0.0179, 0.1126, 0.8086], ["O", "4a", 0.041, 0.4691, 0.8609], ["O", "4a", 0.0919, 0.1669, 0.6368], ["O", "4a", 0.0973, 0.1672, 0.1333], ["O", "4a", 0.1284, 0.309, 0.5572], ["O", "4a", 0.135, 0.4658, 0.2282], ["O", "4a", 0.1352, 0.3365, 0.0726], ["O", "4a", 0.1504, 0.4031, 0.7589], ["O", "4a", 0.1599, 0.0202, 0.1137], ["O", "4a", 0.2097, 0.2637, 0.3504], ["O", "4a", 0.2162, 0.1448, 0.4625], ["O", "4a", 0.2197, 0.0726, 0.8532], ["O", "4a", 0.2174, 0.189, 0.9661], ["O", "4a", 0.2724, 0.4042, 0.6271], ["O", "4a", 0.2815, 0.477, 0.029], ["O", "4a", 0.3331, 0.0622, 0.7078], ["O", "4a", 0.3354, 0.2681, 0.2246], ["O", "4a", 0.3329, 0.3228, 0.8856], ["O", "4a", 0.3351, 0.3673, 0.392], ["O", "4a", 0.3517, 0.1883, 0.7812], ["O", "4a", 0.3683, 0.019, 0.4429], ["O", "4a", 0.3666, 0.1384, 0.274], ["O", "4a", 0.3999, 0.4943, 0.8583], ["O", "4a", 0.4592, 0.1414, 0.6487], ["O", "4a", 0.4594, 0.2076, 0.1436], ["O", "4a", 0.4822, 0.4492, 0.6916]], "relaxed_in": "r²SCAN", "starting_structure": "a calculated one from the Materials Project"}, "ground_state": {"method": "r²SCAN", "program": "dft", "energy_above_hull_meV_per_atom": 8, "magnetic_order": "none"}, "notes_on_the_results": {"notes": ["Every transition is moved up by 1.70 eV, which makes the least direct gap 4.09 eV, as in HSE06. That is also its band gap.", "The transition across r²SCAN's least direct gap, at the zone-boundary point k = (0, 1, 0), is forbidden or nearly so: its Kane energy 2|p|²/m is under 0.01 eV. The first transition at that point whose mean Kane energy is 1 eV or more lies 2.44 eV higher.", "Some polarisation reaches 1 per μm at 4.14 eV, and at 4.23 eV all of them do, a spread of 0.09 eV. The first polarisation lies at 4° from c and the last nearly perpendicular to the bc plane, 83° apart.", "Up to 11 eV, the mean ε₂, smoothed, has peaks of 1.1 at 4.6 eV, 2.9 at 6.7 eV and 1.6 at 9.7 eV.", "The remaining notes are on the crystal's structure and ground state.", "The crystal lies 8 meV per atom above another structure of this formula, one built by analogy with a form of IrP₃O₉, in space group P-1."]}, "run_times": {"this_property": ["HSE06 single point with band energies (78 atoms, 9 k-points, bands at 5 k-points): 1.9 min on 32 vCPUs (AMD EPYC).", "r²SCAN single point with independent-particle optics, 2 runs (78 atoms, 3×3×3 k-mesh): 1.9 min (1 k-point for the optics, 135 empty bands) and 52 min (240 empty bands) on 16 vCPUs (AMD EPYC).", "Together these used 15 vCPU-hours."]}}